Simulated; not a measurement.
{"formula": "PbTiO3", "space_group": "C2/c", "property": "point defect", "of": {"defect": "Ti vacancy", "site": ["Ti", "4e", 0, 0.6977, 0.25]}, "method": {"name": "r²SCAN supercell at one k-point, searched from several starting structures in PBEsol, corrected for its size, and set against HSE06's band edges", "program": "VASP 6.6.1, with our DFT code for the band edges and the permittivity, and pydefect 0.10.1 for the correction"}, "notes": ["At a charge of −2 or above, the vacancy's holes can bond the anions around it in many ways. So further starting structures brought those anions together, or moved one towards the empty site. The most promising new structures, if any, were also relaxed in r²SCAN, and count where it finds them clearly lower. A still lower one isn't ruled out.", "The remaining notes are on the crystal's structure and ground state.", "In a wide-gap oxide of Ti, V, Nb, Ta, Mo or W, the gap in r²SCAN is typically 0 to 15% below the measured edge of absorption, by our tests."], "caution": "Some of these results are doubtful; see the notes after them.", "structure": {"cell": {"a": 10.282, "b": 11.968, "c": 5.163, "beta": 88.39}, "sites": [["Pb", "8f", 0.1973, 0.1523, 0.2499], ["Ti", "4e", 0, 0.4304, 0.25], ["Ti", "4e", 0, 0.6977, 0.25], ["O", "8f", 0.0962, 0.4388, 0.9158], ["O", "8f", 0.102, 0.323, 0.4198], ["O", "8f", 0.1381, 0.2159, 0.8516]], "relaxed_in": "r²SCAN", "starting_structure": "a calculated one from the Alexandria database"}, "values": {"host_band_gap_eV": 3.85, "stable_charges": null, "transition_levels": [{"charges": "+2/+1", "above_valence_band_eV": null, "below_conduction_band_eV": null}, {"charges": "+1/0", "above_valence_band_eV": 0.67, "below_conduction_band_eV": 3.18}, {"charges": "0/-1", "above_valence_band_eV": 1.33, "below_conduction_band_eV": 2.52}, {"charges": "-1/-2", "above_valence_band_eV": 1.43, "below_conduction_band_eV": 2.42}, {"charges": "-2/-4", "above_valence_band_eV": 1.45, "below_conduction_band_eV": 2.4}], "formation_energy_with_fermi_level_at_valence_band_top_eV": {"+2": null, "+1": 2.93, "0": 3.6, "-1": 4.93, "-2": 6.36, "-4": 9.27}, "formation_energy_with_fermi_level_in_mid_gap_eV": 1.56, "growth_for_these_energies": {"favours_the_defect": "most", "chemical_potentials_from_elements_at_0_K_eV": {"Ti": -7.89}, "in_equilibrium_with": ["the phases into which the crystal would decompose, in its place", "O₂ gas at 1000 K and 1 bar", "solid PbO from the Materials Project", "solid PbTi₃O₇ from the Materials Project"]}, "opposite_growth": {"chemical_potentials_from_elements_at_0_K_eV": {"Ti": -5.1}, "in_equilibrium_with": ["the phases into which the crystal would decompose, in its place", "elemental Pb", "solid PbO from the Materials Project", "solid PbTi₃O₇ from the Materials Project"], "adds_to_formation_energy_eV": 2.79}, "unpaired_electrons": {"+2": 0, "+1": 1, "0": 2, "-1": 1, "-2": 0, "-4": 0}, "capture_of_a_carrier": {"charge_before": -1, "captures": "electron", "zero_phonon_line_eV": 2.42, "relaxation_energy_eV": 1.73, "mean_phonon_energy_meV": null, "huang_rhys_factor": null, "classical_barrier_to_nonradiative_capture_eV": null, "emission_peak_if_radiative_eV": null, "emission_width_at_300_K_eV": null}}, "ground_state": {"method": "r²SCAN", "program": "our DFT code", "energy_above_hull_meV_per_atom": 44, "magnetic_order": "none"}, "notes_on_the_results": {"notes": ["Charges from +4 to −4 were calculated, in a supercell of 60 atoms whose images lie 9.5 Å apart. There, at one mean-value k-point, away from Γ, VASP relaxed 60 defect structures with PBEsol, and then, with r²SCAN, the best at each charge that the defect held. A relaxation stops, often at its first step in the second functional, once it is predicted to gain under 4 meV more in the first or 8 meV in the second, and that gain is counted. One that runs out of steps may have up to 50 meV left. The size correction (after Kumagai and Oba) uses a static permittivity of 22 to 56 by axis. Of two sites it is on the one that is lowest at a charge of −4, by 0.12 eV in PBEsol. Its other charges were started only there, and on another site its levels may differ.", "Aligned by the mean electrostatic potential, HSE06's valence-band top lies 0.45 eV below r²SCAN's, and its conduction-band bottom 0.42 eV above r²SCAN's, whose gap is 2.99 eV with the supercell's settings. These values leave out spin–orbit coupling, which narrows the ground state's gap by 0.09 eV. Unless it is said below, a deep level stays put while those edges move, so its depth changes by that edge's shift.", "The level (−2/−4) takes more than one electron at once, but there the charge −3 lies 0.02 eV higher with its hole self-trapped (and its self-interaction taken out), so near that a negative U isn't shown.", "At a charge of −4, one Pb atom nearby moves 1.3 Å towards the site, and then has 3 O at 2.23 to 2.27 Å, while 2 other Pb atoms move 1.0 to 1.1 Å. At a charge of −2, one Pb atom nearby moves 1.4 Å towards the site, and then has 3 O at 2.21 to 2.28 Å, while 2 other Pb atoms move 1.1 Å. At a charge of −1, with one unpaired electron and 95% of the atoms' spin on two O, one O atom nearby moves 2.4 Å, and then has 1 O at 1.33 Å. At a charge of 0, with two unpaired electrons and 90% of the atoms' spin on two O, one O atom nearby moves 1.6 Å, and then has 1 O at 1.25 Å, while one other O atom moves 1.6 Å. At a charge of +1, with one unpaired electron and 90% of the atoms' spin on two O, one O atom nearby moves 3.0 Å, and then has 1 O at 1.31 Å, while one other O atom moves 2.3 Å.", "At a charge of +2 it or the atoms near it can rearrange, but the best such structure that was found misses being stable by 0.16 eV where it comes nearest: one O atom nearby moves 1.4 Å, and then has 2 O at 1.42 to 1.47 Å, while one other O atom moves 0.7 Å.", "These energies put the crystal 17 meV per atom above its competing phases of other formulas, which is within the functional's error, so it is taken as level with them, which narrows the chemical potentials' range or fixes them.", "At a charge of −1 the defect can capture an electron from the conduction-band bottom, which frees 2.42 eV. The atoms then rearrange, by 41.7 amu^½ Å in mass-weighted distance, and give 1.73 eV to phonons, so the emission peaks at 0.69 eV. Of that relaxation, 0.26 eV is the correction for the cell's size, mostly for the ions' polarisation beyond it. The motion and its forces are only those within the cell. An atom moves by 1.5 Å or more, so that distance is too long if a like site lies nearer. By the forces that set off that motion, the phonons' mean energy is 52 meV, and so the Huang–Rhys factor is 33. That makes the band 0.71 eV wide at half its height in the cold, and 0.81 eV at 300 K. The two states' parabolas cross 0.07 eV up, which is the classical barrier to capture without light. Any error in HSE06's gap passes into these energies. One pair of parabolas doesn't describe so long a move, so the phonons' energy, the Huang–Rhys factor and the barrier can't be trusted. By these energies so much of what the capture frees goes to phonons that it would hardly give light, so its peak and width are only for information. The electron is taken from its band's edge, though by this method it first traps itself in this crystal, by 0.45 eV, which would lower the zero-phonon line by as much. In our tests in GaN, this method's emission peaks were 0.15 to 0.9 eV too low.", "At a charge of +3, but for the move of the valence-band top to HSE06's, holes are bound hardly more deeply than in the perfect crystal, if at all, and may lie on the host. So that charge isn't counted. The closed shell at a charge of +2 came out unstable beside a stable open one, from whose structure it wasn't started. So a lower form or spin of it may have been missed, and its energy and levels aren't settled. Whether a charge more positive than +2 is stable isn't known, since that turns on an energy that this method can't give.", "These numbers aren't settled, and are only for information. The charges that came out stable are +4, +3, +1, 0, −1, −2 and −4. With the Fermi level at the valence-band top, the formation energy came out at 1.22 eV at a charge of +4, 1.73 eV at +3 and 2.49 eV at +2. Counted from the valence-band top, the runs put the level (+4/+3) at 0.51 eV and the level (+3/+1) at 0.60 eV.", "With the Fermi level at the valence-band top, the formation energy is 7.84 eV at a charge of −3. By these runs that charge is never stable.", "O₂ is taken as no richer than at 1000 K and 1 bar, and all else is at 0 K. With the Fermi level less than 1.54 eV below the conduction-band bottom its energy is below zero, so it would form until it had pushed the Fermi level back.", "The charge −1 is stable by only 0.05 eV, which is within this method's error, so it may not be stable at all. Each charge's spin was chosen at a k-point that splits degenerate levels, and in PBEsol unless another came close there, so a higher one may be the true one. Only the nearest neighbours are listed, so longer bonds may be left out. In such a compound of Pb and Ti, HSE06's gap may be too wide as well as too narrow, and the levels' depths err with it. The edges' error also passes into the formation energies of charged states, and of those with a shallow or localised carrier.", "The remaining notes are on the crystal's structure and ground state.", "The crystal's relaxation moved far from the starting structure.", "The crystal lies 44 meV per atom above another structure of this formula, a measured one (COD 2107521) in space group P4mm."], "on_the_method": {"known_error": "This sort of defect wasn't checked systematically, but donors' levels deeper than 0.1 eV were 0.4 eV from measured ones on average, and anion vacancies' 0.6 eV; formation energies were 0.5 eV off for Schottky and Frenkel pairs, nearly all in halides, and a like calculation of neutral oxygen vacancies was 0.8 eV off."}}, "run_times": {"this_property": ["Our DFT code, r²SCAN single point (20 atoms, 30 k-points): 6 s on 4 vCPUs (AMD EPYC).", "Our DFT code, HSE06 single point with band energies (20 atoms, 16 k-points, bands at 3 k-points): 80 s on 16 vCPUs (Intel Xeon).", "Our DFT code, r²SCAN single point with band energies (20 atoms, 54 k-points, bands at 4 k-points): 16 s on 4 vCPUs (Intel Xeon).", "Our DFT code, r²SCAN DFPT Γ-point phonons, permittivity and Born charges with their ground state (20 atoms, 30 k-points, further k-points of its own for the field's response): 29 s on 16 vCPUs (AMD EPYC).", "pydefect, finite-size charge corrections, 67 runs: 2 to 6 s each on 4 vCPUs, summing to 2.6 min.", "Its runs, timed or not, include those on the perfect crystal, and any on an element, but not those behind its hull of competing phases."]}}